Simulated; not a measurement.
{"formula": "Hf3N4", "space_group": "I-43d", "property": "the elastic constants, and the bulk, shear and Young's moduli", "method": {"name": "small strains, starting from the crystal as relaxed in r²SCAN+D3", "program": "our DFT code", "run_in": "r²SCAN+D3", "as_run": ["Our DFT code strained the relaxed crystal, in r²SCAN+D3."], "in_general": "The cell is strained slightly along each independent direction, its atoms are relaxed, and the elastic constants are read from the stresses, in the ground state's own method and magnetic order. The moduli are Hill's means for a dense polycrystal at 0 K. They say how a perfect crystal gives at first, and nothing of when it yields or breaks. Our DFT code, VASP or ABINIT gives the forces and stresses, and our own scripts fit the constants to them. Outside our DFT code they also relax the atoms, and they correct VASP's stress for its cutoff."}, "notes": ["Our DFT code strained the relaxed crystal, in r²SCAN+D3."], "values": {"bulk_modulus_in_GPa": 232, "shear_modulus_in_GPa": 129, "Young's_modulus_in_GPa": 327}, "structure": {"cell": {"a": 6.682}, "sites": [["Hf", "12a", 0.375, 0, 0.25], ["N", "16c", 0.066, 0.066, 0.066]], "relaxed_in": "r²SCAN+D3", "starting_structure": "a measured one from the Crystallography Open Database"}, "notes_on_the_results": {"notes": ["Elastic constants in GPa (atoms relaxed under strains of about 1%): C₁₁ = 431, C₁₂ = 132, C₄₄ = 118.", "A polycrystal, by Hill's mean: bulk modulus 232 GPa, shear modulus 129 GPa, Young's modulus 327 GPa, Poisson's ratio 0.26."]}, "run_times": {"this_calculation": ["Our DFT code, r²SCAN+D3 relaxation in a fixed cell for the elastic constants, 2 runs (14 atoms, 5×5×5 k-mesh, 5 steps): 14 to 21 s each on 16 vCPUs (Intel Xeon).", "Our DFT code, r²SCAN+D3 relaxation in a fixed cell for the elastic constants (14 atoms, 5×5×5 k-mesh, 1 step): 10 s on 4 vCPUs (Intel Xeon).", "Together these used 10 vCPU-minutes."]}}